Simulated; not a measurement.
{"formula": "NbON", "space_group": "P1", "property": "Bader charges", "method": {"name": "r²SCAN, with Bader's analysis of the density", "program": "our DFT code", "known_error": "In our tests on over 100 crystals, our DFT code's and VASP's mean charges of an element differed by 0.01 e in the median, and by about 0.3 e at most, in perchlorates, where our DFT code's match a calculation with all the electrons."}, "notes": ["Sites are numbered by element in the order of the structure's list, and are given only where an element's atoms differ by 0.05 e or more.", "A Bader charge is not an oxidation state: in a salt it's usually smaller, and in an alloy it also counts how the atoms share the space.", "Our own script averages the atoms' charges, and gives any maximum of the density on a bond between two like atoms of a non-metal or metalloid to those atoms.", "The remaining notes are on the crystal's structure and ground state.", "The gap in r²SCAN is typically 20 to 30% too narrow, by our tests."], "structure": {"cell": {"a": 4.985, "b": 5.209, "c": 10.093, "alpha": 89.81, "beta": 89.99, "gamma": 80.16}, "sites": [["Nb", "1a", 0, 0, 0], ["Nb", "1a", 0.0003, 0.5061, 0.703], ["Nb", "1a", 0.4097, 0.4407, 0.952], ["Nb", "1a", 0.4122, 0.9421, 0.7508], ["Nb", "1a", 0.4166, 0.4317, 0.451], ["Nb", "1a", 0.423, 0.95, 0.2552], ["Nb", "1a", 0.9875, 0.0108, 0.5025], ["Nb", "1a", 0.9906, 0.4995, 0.1972], ["O", "1a", 0.1469, 0.7506, 0.3521], ["O", "1a", 0.6367, 0.574, 0.3148], ["O", "1a", 0.6433, 0.0717, 0.8874], ["O", "1a", 0.644, 0.5725, 0.8162], ["O", "1a", 0.7626, 0.3681, 0.0662], ["O", "1a", 0.7632, 0.3711, 0.5695], ["O", "1a", 0.7638, 0.8701, 0.1359], ["O", "1a", 0.7644, 0.8738, 0.6396], ["N", "1a", 0.1419, 0.2549, 0.3485], ["N", "1a", 0.1487, 0.2478, 0.8497], ["N", "1a", 0.1497, 0.7478, 0.8524], ["N", "1a", 0.2529, 0.6927, 0.098], ["N", "1a", 0.2565, 0.6999, 0.5944], ["N", "1a", 0.2585, 0.1962, 0.1034], ["N", "1a", 0.2581, 0.2001, 0.6057], ["N", "1a", 0.6458, 0.0719, 0.3871]], "relaxed_in": "r²SCAN", "starting_structure": "a calculated one from the Materials Project"}, "values": {"mean_charges_e": {"Nb": 2.66, "O": -1.2, "N": -1.46}, "charges_of_unlike_sites_e": {"Nb1": 2.67, "Nb2": 2.67, "Nb3": 2.66, "Nb4": 2.67, "Nb5": 2.67, "Nb6": 2.62, "Nb7": 2.67, "Nb8": 2.68, "O1": -1.25, "O2": -1.2, "O3": -1.2, "O4": -1.2, "O5": -1.19, "O6": -1.2, "O7": -1.2, "O8": -1.19, "N1": -1.49, "N2": -1.47, "N3": -1.48, "N4": -1.46, "N5": -1.48, "N6": -1.47, "N7": -1.47, "N8": -1.37}, "mean_basin_volumes_Å3": {"Nb": 9.2, "O": 11.4, "N": 11.6}}, "ground_state": {"method": "r²SCAN", "program": "our DFT code", "energy_above_hull_meV_per_atom": 25, "magnetic_order": "none"}, "notes_on_the_results": {"notes": ["The remaining notes are on the crystal's structure and ground state.", "The crystal lies 25 meV per atom above another structure of this formula, a measured one (COD 1525453) in space group P2_1/c."]}, "run_times": {"this_property": ["Our DFT code, r²SCAN single point with Bader charges (24 atoms, 144 k-points): 28 s on 16 vCPUs (AMD EPYC)."]}}